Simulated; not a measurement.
{"material": "P6₃/mmc Sr(0001) on I4₁/amd WB(001)", "family": "joints between two conductors", "design": {"substrate": "WB", "film": "Sr", "fit": 1}, "method": "One abrupt interface between two stoichiometric slabs in vacuum, at 0 K, with the film strained to the substrate. Indices are on the axes of each space group's standard setting. Each crystal was relaxed beforehand in r²SCAN+rVV10 in VASP. The learned potential PET-MAD ranked its faces and endings, and with D3 chose the arrangement, and but for magnetic metals and some other magnets set the film's thinning and inner displacements and each slab's far face, which DFT holds as they are. r²SCAN+rVV10 in our DFT code (PAW, 480 eV, dipole correction) relaxed up to 6 Å on each side of the interface, and the same atoms of each slab alone, for up to three pairs of endings. The values are those of the pair with the highest work of separation less the cost of its two cuts, which is the potential's less what the bare slabs gain in DFT.", "check_against_measurements": {"summary": "The works were compared with published values for 30 pairs. The 6 pairs of solid elements, whose values rest on estimated surface energies, were 0.27 J/m² off (root mean square), but the 24 of a metal on a carbide, nitride or boride, mostly measured as liquid drops and then raised by 28% (the median by which the solid metals' calculated surface energies exceed their liquids' measured surface tensions), were 1.3 J/m² too high on average, and their differences hardly beat predicting none (1.15 against 1.26 J/m²). The work functions of 41 faces, nearly all of elements, were 0.31 eV off, and 0.11 eV too low on average. Works between other compounds, and the distance, are unchecked. About a fifth of the library was added after this comparison: most of its magnets, ordered alloys and semimetals, every crystal of over 24 atoms, and those with Pr, Nd or a noble gas.", "properties": {"work of separation": {"bar": "missed, with an error in a change of 1.18 J/m², against a bar of 0.45 and 1.44 for predicting no change", "least_change_taken_as_resolved": "1.45 J/m²"}, "contact potential": {"bar": "missed, with an error in a change of 0.41 eV, against a bar of 0.30 and 0.82 for predicting no change", "least_change_taken_as_resolved": "0.45 eV"}}}, "warnings": ["Nothing tests how far the two crystals would react in time, or whether this interface could be grown. Other faces, endings or oxygen contents can give very different values."], "substrate": {"formula": "WB", "space_group": "I4_1/amd", "lattice_lengths_A": [3.123, 3.123, 16.836], "face": "(001)", "cells_in_the_ending": 1, "outer_planes_before_relaxing": "B, W at 0.7 Å, W at 2.5 Å", "on_the_relaxed_bare_face": "each element's outermost atom lies at a depth of 0.0 Å for B and 0.5 Å for W", "bare_work_function_eV": 4.66}, "film": {"formula": "Sr", "space_group": "P6_3/mmc", "lattice_lengths_A": [4.275, 4.275, 7.102], "face": "(0001)", "cells_in_the_ending": 1, "outer_planes_before_relaxing": "Sr, Sr at 3.6 Å", "note": "The lattice lengths are the unstrained crystal's, and the bare levels the strained film's.", "bare_work_function_eV": 2.74}, "fit": "3 cells of Sr(0001) on 5 of WB(001), with [11-20] along [1-10], in 48.8 Å² and 72 atoms; the film is strained by +3.3% and −0.6% in the plane and −0.4% along its normal", "values": {"work_of_separation_J_per_m2": 2.03, "shortest_distance_across_A": 2.76, "contact_potential_eV": -1.92}, "standard_errors": {}, "definitions": {"work_of_separation_J_per_m2": "The energy to part the interface into two relaxed slabs, with the film still strained.", "shortest_distance_across_A": "The shortest distance between an atom of the substrate and one of the film.", "contact_potential_eV": "The film's work function less the substrate's, on the bare faces that join."}, "search": ["the learned potential PET-MAD, with D3's dispersion, relaxed 32 placings, and has a work of separation of 2.12 J/m² for this one", "WB ends, before relaxing and in one cell of its face, in B, W at 0.7 Å, W at 2.5 Å", "Sr ends, before relaxing and in one cell of its face, in Sr, Sr at 3.6 Å"], "other_endings": [], "bonding": "shortest distance across 2.76 Å (Sr–B, the film's atom first); contacts within 1.17 times their covalent radii and 0.7 Å of both atoms' shortest: Sr–B 10.3 per nm² at 2.76–3.15 Å, Sr–W 10.3 per nm² at 3.14–3.41 Å", "structure": {"cell_A": [[3.123, 3.123, 0.0], [-9.37, 6.247, 0.0], [0.0, 0.0, 38.4]], "symbols": "B W W B B W W B B W W B B W W B B W W B B W W B B W W B B W W B B W W B B W W B B W W B B W W B B W W B B W W B B W W B Sr Sr Sr Sr Sr Sr Sr Sr Sr Sr Sr Sr", "substrate_atoms": 60, "positions_from_the_learned_potential_A": [[-7.81, 6.25, 7.08], [-6.25, 7.81, 7.57], [-7.81, 6.24, 9.39], [-6.25, 4.68, 10.02], [-4.69, 7.81, 11.11], [-6.25, 6.25, 11.8], [-4.68, 7.81, 13.57], [-6.25, 6.25, 14.27], [-6.24, 4.69, 15.34], [-4.68, 6.26, 15.99], [-6.23, 4.7, 17.84], [-4.68, 6.24, 18.27], [-1.56, 6.25, 7.08], [-3.12, 4.68, 7.57], [-1.56, 6.24, 9.39], [-0.0, 4.68, 10.02], [-1.56, 4.68, 11.11], [-3.13, 3.12, 11.8], [-1.56, 4.68, 13.57], [-3.12, 3.12, 14.27], [-0.0, 4.68, 15.33], [-1.57, 3.12, 16.01], [0.0, 4.67, 17.84], [-1.56, 3.11, 18.4], [-4.69, 6.25, 7.08], [-6.25, 4.68, 7.57], [-4.69, 6.24, 9.39], [-3.13, 4.68, 10.02], [-4.69, 4.68, 11.11], [-3.13, 6.25, 11.8], [-4.68, 4.69, 13.57], [-3.12, 6.25, 14.27], [-3.12, 4.69, 15.34], [-4.67, 3.13, 15.99], [-3.11, 4.7, 17.83], [-4.69, 3.13, 18.25], [1.56, 3.12, 7.08], [-0.0, 1.56, 7.57], [1.56, 3.12, 9.39], [-6.25, 7.81, 10.02], [-7.81, 7.81, 11.11], [3.12, 3.12, 11.8], [-7.81, 7.8, 13.57], [-6.25, 9.37, 14.27], [-6.25, 7.81, 15.33], [-7.81, 6.24, 16.01], [-6.27, 7.81, 17.83], [-7.83, 6.25, 18.39], [-1.56, 3.12, 7.08], [-0.0, 4.68, 7.57], [-1.56, 3.12, 9.39], [-0.0, 1.56, 10.02], [-1.56, 1.56, 11.11], [-0.0, 3.12, 11.8], [-1.56, 1.56, 13.57], [-0.01, 3.12, 14.27], [-0.01, 1.56, 15.33], [1.55, 3.11, 15.98], [-0.02, 1.54, 17.78], [1.56, 3.12, 18.25], [-1.18, 3.97, 31.32], [-3.55, 3.22, 27.9], [-1.23, 4.01, 24.4], [-3.69, 3.21, 20.74], [-6.38, 9.17, 31.32], [0.62, 2.18, 27.9], [2.95, 2.99, 24.39], [0.64, 2.38, 20.73], [-5.34, 5.01, 31.32], [-4.59, 7.38, 27.9], [-5.4, 5.05, 24.41], [-4.71, 7.34, 20.75]], "relaxed_positions_A": [[-7.81, 6.25, 7.08], [-6.25, 7.81, 7.57], [-7.81, 6.24, 9.39], [-6.25, 4.68, 10.02], [-4.69, 7.81, 11.11], [-6.25, 6.25, 11.8], [-4.68, 7.81, 13.58], [-6.25, 6.24, 14.28], [-6.24, 4.69, 15.35], [-4.68, 6.25, 15.99], [-6.22, 4.71, 17.85], [-4.66, 6.25, 18.26], [-1.56, 6.25, 7.08], [-3.12, 4.68, 7.57], [-1.56, 6.24, 9.39], [-0.0, 4.68, 10.02], [-1.56, 4.68, 11.11], [-3.13, 3.12, 11.8], [-1.56, 4.68, 13.58], [-3.12, 3.12, 14.28], [-0.01, 4.68, 15.35], [-1.57, 3.12, 16.02], [-0.0, 4.67, 17.85], [-1.56, 3.11, 18.42], [-4.69, 6.25, 7.08], [-6.25, 4.68, 7.57], [-4.69, 6.24, 9.39], [-3.13, 4.68, 10.02], [-4.69, 4.68, 11.11], [-3.13, 6.25, 11.8], [-4.69, 4.69, 13.57], [-3.12, 6.25, 14.27], [-3.12, 4.69, 15.35], [-4.68, 3.12, 15.99], [-3.1, 4.71, 17.85], [-4.68, 3.14, 18.23], [1.56, 3.12, 7.08], [-0.0, 1.56, 7.57], [1.56, 3.12, 9.39], [-6.25, 7.81, 10.02], [-7.81, 7.81, 11.11], [3.12, 3.12, 11.8], [-7.81, 7.8, 13.57], [-6.24, 9.36, 14.28], [-6.25, 7.8, 15.35], [-7.81, 6.24, 16.03], [-6.27, 7.81, 17.85], [-7.82, 6.25, 18.42], [-1.56, 3.12, 7.08], [-0.0, 4.68, 7.57], [-1.56, 3.12, 9.39], [-0.0, 1.56, 10.02], [-1.56, 1.56, 11.11], [-0.0, 3.12, 11.8], [-1.57, 1.56, 13.57], [-0.01, 3.12, 14.27], [-0.0, 1.55, 15.33], [1.55, 3.12, 15.98], [-0.04, 1.52, 17.8], [1.55, 3.11, 18.21], [-1.19, 3.98, 31.35], [-3.56, 3.22, 27.93], [-1.24, 4.02, 24.42], [-3.63, 3.22, 20.79], [-6.39, 9.18, 31.35], [0.61, 2.18, 27.93], [2.94, 3.01, 24.41], [0.65, 2.33, 20.75], [-5.35, 5.02, 31.35], [-4.6, 7.39, 27.93], [-5.41, 5.06, 24.42], [-4.7, 7.37, 20.8]], "largest_force_eV_per_A": 0.018}, "run_times": ["structure search with the learned potential PET-MAD and D3 (72 atoms): 80 s on 16 vCPUs (Intel Xeon).", "r²SCAN+rVV10 relaxation of a slab in our DFT code, 2 runs (60 to 72 atoms): 132 to 158 s each on 16 vCPUs (Intel Xeon).", "r²SCAN+rVV10 single point of a slab in our DFT code, 2 runs (60 to 72 atoms): 157 to 294 s each on 16 vCPUs (AMD EPYC, Intel Xeon).", "r²SCAN+rVV10 relaxation of a slab in our DFT code (12 atoms): 33 s on 16 vCPUs (Intel Xeon).", "r²SCAN+rVV10 single point of a slab in our DFT code (12 atoms): 25 s on 16 vCPUs (AMD EPYC)."]}